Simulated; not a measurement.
{"formula": "Na2TlInF6", "space_group": "R3", "property": "Bader charges", "method": {"name": "r²SCAN, with Bader's analysis of the density", "program": "our DFT code", "known_error": "In our tests on over 100 crystals, our DFT code's and VASP's mean charges of an element differed by 0.01 e in the median, and by about 0.3 e at most, in perchlorates, where our DFT code's match a calculation with all the electrons."}, "notes": ["A Bader charge is not an oxidation state: in a salt it's usually smaller, and in an alloy it also counts how the atoms share the space.", "Our own script averages the atoms' charges, and gives any maximum of the density on a bond between two like atoms of a non-metal or metalloid to those atoms.", "The values leave out spin–orbit coupling.", "The remaining notes are on the crystal's structure and ground state.", "Without spin–orbit coupling, the gap in r²SCAN of a halide of Tl or Pb is typically about 10% too narrow.", "With spin–orbit coupling a gap in r²SCAN is usually too narrow, so it needn't be nearer the real one than the gap without."], "structure": {"cell": {"a": 5.884, "c": 15.896}, "sites": [["Na", "3a", 0, 0, 0], ["Na", "3a", 0, 0, 0.4826], ["Tl", "3a", 0, 0, 0.2141], ["In", "3a", 0, 0, 0.6846], ["F", "9b", 0.0253, 0.3543, 0.4138], ["F", "9b", 0.0357, 0.5966, 0.2643]], "relaxed_in": "r²SCAN", "starting_structure": "a calculated one from the Alexandria database"}, "values": {"mean_charges_e": {"Na": 0.91, "Tl": 0.88, "In": 2.17, "F": -0.81}, "mean_basin_volumes_Å3": {"Na": 8.4, "Tl": 29.2, "In": 11.6, "F": 16.8}}, "ground_state": {"method": "r²SCAN", "program": "our DFT code", "energy_above_hull_meV_per_atom": 42, "magnetic_order": "none"}, "run_times": {"this_property": ["Our DFT code, r²SCAN single point with Bader charges (10 atoms, 320 k-points): 27 s on 4 vCPUs (Intel Xeon)."]}}